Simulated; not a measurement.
{"fragment": "HI", "formula": "HI", "covered_by": "I*, 4 in the cell, or 4.3 a nm²", "face": "NiAl(110)", "about": "Part of a network of reactions for the thermal atomic layer deposition of NiAl on itself. The slab was cut from the crystal at rev-vdW-DF2's lattice (a = 2.881 Å), and is 6.2 Å thick, with its lowest 50% of atoms held and Al and Ni outermost. In rev-vdW-DF2 it had the lowest surface energy of 8 endings of 5 low-index faces that aren't polar, each in its smallest cell, at chemical potentials midway between those of the film's equilibria with its two neighbouring solids. In rev-vdW-DF2's tests of this slab with Cl, CO and an adatom, a finer k-mesh than the energies' moved an energy of adsorption by up to 0.02 eV (1.2%), a wider cell (where the site was the same) by 0.01 eV (1.1%), and more held layers by 0.04 eV (2.9%), where the percentages are of those energies' mean size.", "method": "Plane-wave PAW DFT in our DFT code. rev-vdW-DF2 made the structures and vibrations, from starts that learned potentials proposed, and r²SCAN+rVV10, optB88-vdW and RPBE are single points on those structures. optB88-vdW is close kin to rev-vdW-DF2, so their agreement shows little. RPBE has no dispersion, so it binds large fragments too weakly, to the slab and to each other. A star marks what is adsorbed. Energies are electronic, with no zero-point energy unless they say so. PET-MAD ran with D3 dispersion. The slab is Al32Ni32, with its lowest 32 atoms held, in a cell of 0.94 nm² by 25 Å, with a dipole correction. Its k-mesh is 2×2 shifted for structures and 3×3 for energies, which are extrapolated from a Gaussian smearing of 0.2 eV. Each energy had a search for lower electronic states. rev-vdW-DF2's also tested for a magnet, and the other methods have spin only where it found one. In a bond or a structure the slab's atoms are marked (s) and the layer's (l), and z is from the slab's highest atom under the layer alone. Atoms count as bonded within 1.22 times the sum of their covalent radii plus 0.1 Å, and hollows of different stacking aren't told apart. Wavenumbers are with the slab held still, so by the reduced mass the stretch of a bond to one of its atoms is too low, by up to about half where that atom is much the lighter. The layer is held still too, so the stretch of a heavy atom's bond to one of its light atoms can be several times too low. The layer's copies are spectators, and whatever the equation names is added to them. Every structure has that same count, which stay whole on the slab but are arranged anew, and its energy is taken against the layer alone, as its own search arranged it, which needn't be the lowest way. What is added can squeeze the spectators into the rest of a small cell, which can cost more than on a wide face at this coverage. Only a metal atom that is added, bare or in a complex, may bond to spectators, and not if one of its ligands is their like. Any other bond to one counts as another species, and so as another step. Whether such a layer would form, or last at a process's temperature, isn't tested here.", "the_layer_alone_in_rev-vdW-DF2": {"copies_by_their_bonds": {"I to 2 Al and 2 Ni": 4}}, "known_errors": ["Against 9 binding energies of H, O and small molecules on Ru, Rh and Ir, derived from measurements, the mean absolute error was 0.33 eV (29% of the mean size) in rev-vdW-DF2, 0.49 (43%) in r²SCAN+rVV10, 0.33 (29%) in optB88-vdW and 0.29 (25%) in RPBE. In rev-vdW-DF2, all of them were too strong. RPBE's error is mostly that of NH₃ and two alkanes, which it binds too weakly or not at all. In rev-vdW-DF2, 7 differences between them of over 0.2 eV (0.61 on average) were 25% off, and 100% had the right sign. So rev-vdW-DF2 missed our pass mark (0.2 eV and 25%, with differences under 50% off and 85% right in sign). Trends between faces are barely tested. No measured case had a halogen, a precursor or a large ligand, or was on Mo or a compound.", "That check is of clean faces. Among spectators only two values were checked, water's binding among O on Ru and CO's barrier to burning among O on Rh (with 0.44 of a layer, against the measured 0.5), and the mean absolute error was 0.18 eV (20% of the mean size) in rev-vdW-DF2, 0.33 (37%) in r²SCAN+rVV10, 0.18 (21%) in optB88-vdW and 0.27 (30%) in RPBE. These are too few for a pass.", "A lower arrangement may exist. A fragment that is no step's reactant has seldom had such a start.", "Of 161 random states and tops on covered faces, a search twice as long from another seed found one lower by over 0.1 eV for 29 (18%), by 1.12 eV at most, and only a higher one for 25. It found one for 1 of the 2 that had none.", "In 14 random cases with no spin in the narrower cells, VASP's r²SCAN+rVV10 gave the saddles' heights over their two ends within 0.008 eV of this program's on average (1.0% of their mean size), and 0.04 eV at worst."], "search": "The learned potential PET-MAD relaxed 56 starts, and then 32 changes to the lowest. Some were set aside, as it broke up (18 starts); it bonded to a spectator (2 starts). Another learned potential relaxed the lowest again. DFT relaxed 5 of the proposed structures.", "reaction": "HI(g) → HI*", "its_energy_eV": {"covered": {"rev-vdW-DF2": -0.24, "r²SCAN+rVV10": -0.27, "optB88-vdW": -0.29, "signs": "differ, but only by RPBE's"}, "clean": {"rev-vdW-DF2": -0.36, "r²SCAN+rVV10": -0.37, "optB88-vdW": -0.4, "RPBE": 0.03}}, "rise_from_the_clean_face_eV": {"rev-vdW-DF2": 0.13, "r²SCAN+rVV10": 0.1, "optB88-vdW": 0.11, "signs": "agree"}, "in_rev-vdW-DF2": {"bonded": "it lies clear of the slab", "bonded_on_the_clean_face": "H to 1 Ni", "bonds_to_the_slab_Å": "none, and the nearest contact is 3.21 Å", "own_bonds_Å": {"I1–H2": 1.64}, "bader_charge_e": -0.03, "bader_charges_e": {"I1": 0.02, "H2": -0.05}, "work_function_eV": {"the_layer_alone": 4.27, "with_it": 4.34}, "wavenumbers_cm-1": "21 23 28 215 220 2065", "to_the_nearest_spectators_Å": ["I1–I(l) 4.08", "I1–I(l) 4.08", "I1–I(l) 4.20"], "structure_Å": "I1 0.00 0.00 4.62; H2 0.19 -0.13 3.00; I(l) -0.59 -3.22 2.18; I(l) 2.84 1.63 2.18; I(l) -2.78 1.97 2.18"}, "notes": ["HI* is bound differently on the clean face (H to 1 Ni), so the two faces' values are of unlike states."], "doubts": ["Some of these results are doubtful; see the notes after them."], "notes_on_the_results": {"doubts": ["In rev-vdW-DF2 1 of 5 starts of HI* on the clean face didn't stay as they were. The lowest of those became H* + I*, 1.49 eV below the given state, which may be short-lived."]}, "run_times": ["a search for a fragment's layers with the learned potential PET-MAD (74 atoms): 964 s on 16 vCPUs (AMD EPYC).", "anneals by molecular dynamics, and relaxations with a learned potential, and not DFT (68 atoms): 43 s on one shared H100.", "relaxations with a learned potential, and not DFT, 2 runs (68 to 70 atoms): 1 s each on one shared H100.", "rev-vdW-DF2 relaxation of a slab in our DFT code, 9 runs (68 to 70 atoms): 39 to 152 s each on 16 vCPUs (AMD EPYC, Intel Xeon).", "rev-vdW-DF2 single point on a slab in our DFT code, with a search for lower electronic states, 4 runs (68 to 70 atoms): 21 to 242 s each on 16 vCPUs (AMD EPYC, Intel Xeon).", "a search for a fragment's poses with the learned potential PET-MAD (66 atoms): 133 s on 16 vCPUs (AMD EPYC).", "a search for a fragment's poses among spectators with the learned potential PET-MAD (70 atoms): 156 s on 16 vCPUs (AMD EPYC).", "r²SCAN+rVV10 single point on a slab in our DFT code, with a search for lower electronic states, 2 runs (68 to 70 atoms): 122 to 334 s each on 16 vCPUs (AMD EPYC, Intel Xeon).", "optB88-vdW single point on a slab in our DFT code, with a search for lower electronic states, 2 runs (68 to 70 atoms): 44 to 60 s each on 16 vCPUs (Intel Xeon).", "RPBE single point on a slab in our DFT code, with a search for lower electronic states, 2 runs (68 to 70 atoms): 19 to 47 s each on 16 vCPUs (AMD EPYC).", "rev-vdW-DF2 force constants of an adsorbate by finite differences in our DFT code (70 atoms): 153 s on 16 vCPUs (AMD EPYC)."]}